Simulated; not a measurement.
{"property": "formation energy and charge levels of a defect in a 2D semiconductor or insulator", "host": "monolayer GaSe (GaSe type)", "formula": "GaSe", "defect": "Zn on a site of Ga beside a vacancy on a site of Se", "symbol": "Zn_Ga–v_Se", "series": ["Atoms on a site of Ga, beside a vacancy on a site of Se, in monolayer GaSe, with what is put in changing", "Monolayers with Zn on the site of a cation beside a vacancy on the site of an anion, with the host changing"], "method": "Plane-wave PAW DFT in our DFT code, on a free-standing monolayer that repeats only in its plane, with no symmetry and no vibrations. r²SCAN+rVV10 made 60 rough relaxations in a cell of 48 sites at one k-point, from different sites, remade bonds, random moves and net spins, and from the lowest neutral shapes among 120 relaxations in a learned potential. The search had no starts from the learned potential PET-MAD. In 3,051 other cases its starts gave a neutral form over 0.1 eV (4% of a typical gap) below the other first starts' in 1.0%, and such a form of another defect in 2.4%. That test covered only neutral states. r²SCAN+rVV10 relaxed the lowest few at each charge in the main cell of 144 sites at Γ, and HSE06, which has no dispersion here, relaxed the lowest few of those, and each charge's shape at the next. r²SCAN+rVV10 also tried HSE06's lowest. rev-vdW-DF2 relaxed only r²SCAN+rVV10's lowest, or failing that HSE06's. Each of these three functionals has its own lattice, which is held. Forces were brought under 0.025 eV/Å. The charges from −2 to +2 were tried. The screened hybrid is a single point on HSE06's structure. It is r²SCAN with a share of exact exchange that follows the sheet's calculated screening, from 13% at short range to 100% at long range. Spin–orbit coupling is only in the values that name it, which are single points with any moment along the normal. Each listed charge's lowest state in the main cell was tested by our DFT code's search for lower electronic states. A charged cell is corrected to a lone defect by our own form of the dielectric-slab correction (after Komsa and others, Phys. Rev. X 4, 031044), with r²SCAN+rVV10's static polarisabilities and the far atoms' potentials.", "lab_check_and_known_error": "This kind missed its lab check for levels, sites and ionisation energies, and passed it for the type of doping. The levels were measured by tunnelling in Mo and W dichalcogenides on substrates, while these sheets are free, and are themselves uncertain by 0.1 to 0.35 eV. With spin–orbit shifts added, HSE06's one-electron levels missed 21 measured depths by 0.30 eV on average (14% of the gap, against a mark of 10%), mostly by being shallower, and ordered 87% of clearly different pairs rightly. Its charge transition levels missed 12 by 0.29 eV (15%), the screened hybrid's by 0.27 (14%), and both ordered only 55% rightly. HSE06 had the measured type of doping in 24 of 26 cases, and the site, shape or spin in 10 of 14, some of them measured on thicker crystals, and two hosts' ionisation energies missed by 3% on average. Before doubtful measurements were set aside those were 25 of 29, 10 of 15 and, for three hosts, 6%. No formation energy was checked against a measurement. In r²SCAN+rVV10, and mostly in Mo and W dichalcogenides, a cell about twice as large moved formation energies and levels by 0.02 eV on average (under 1% of the mean energy or gap), though a shallow carrier's can move by 0.2. In that functional VASP repeated 49 formation energies to 0.02 eV on average (0.7% of their mean size), and 99 levels to under 0.01 eV (0.3% of the gap). In 59 cases from across this kind, a search with three times the starts found an HSE06 state that was over 0.1 eV lower (4% of a typical gap) at 10 of 195 charges, by up to 0.85 eV, though at none in a Mo or W dichalcogenide.", "definitions": "A defect counts as named while its guests stay near their sites and no other atom leaves its own by most of a bond. Other defects of the same atoms, such as swaps, weren't searched in full. Charge transition levels are thermodynamic, between the lowest shapes and spins found at each charge, and include the weakly screened energy of charging a sheet in vacuum. Of the band gaps, only the screened hybrid's and G₀W₀'s have that energy too, so a level just beyond another method's edge (a negative depth) can be inside a free sheet's gap. The screened hybrid's depths can be a few tenths of an eV too large, as its gap is mostly wider than G₀W₀'s and lacks spin–orbit coupling. A substrate or a dielectric would narrow the gap, and make donors and acceptors shallower. A carrier spreads over the cell if its mean weight on the outer half of the atoms is over 60% of that on all. A charge that is only such a carrier isn't counted, and a method that doesn't hold a charge has no value for its levels. A defect that is positive at mid-gap acts as a donor, and one that is negative as an acceptor, while a neutral one may still be a deep trap. There two charges are given where a level lies within 0.1 eV, and a neutral defect's spread carrier counts as given up. The screening length is 2π times the in-plane polarisability. One-electron levels are Kohn–Sham eigenvalues above that method's valence band, aligned by the far atoms with no charge correction. They're among the ten bands on either side of the last filled one, less those that spread over the cell. Without spin or spin–orbit coupling each holds two electrons. HSE06's solid reservoirs have r²SCAN+rVV10's cells, which are scaled to its own minimum unless they hold layers, chains or molecules. In a limit that is rich in one of the host's elements, the monolayer sets the other's, and no further compound is considered. A method in which the monolayer is unstable against its elements has no such limits. Heights count from the bent sheet, and nearest atoms are in Å from the defect's middle, with z along the normal. Moments are Hirshfeld's. A small v is a vacancy.", "notes": ["At the charge +2, r²SCAN+rVV10 didn't hold a further hole at the defect."], "host_values": {"lattice_constants_Å": {"HSE06": [3.776], "r²SCAN+rVV10": [3.751], "rev-vdW-DF2": [3.793]}, "bonds_in_HSE06_Å": {"Ga–Ga": [2.46], "Ga–Se": [2.47]}, "band_gap_eV": {"HSE06": 2.85, "screened hybrid": 3.74, "r²SCAN+rVV10": 2.59, "rev-vdW-DF2": 1.86, "r²SCAN+rVV10 with spin–orbit coupling": 2.57, "G₀W₀ from r²SCAN, on HSE06's structure": 3.68}, "valence_band_from_the_vacuum_eV": {"HSE06": -6.31, "screened hybrid": -6.79, "r²SCAN+rVV10": -6.08, "rev-vdW-DF2": -6.02, "r²SCAN+rVV10 with spin–orbit coupling": -6.06}, "static_screening_length_in_r²SCAN+rVV10_Å": 37.5, "carriers_trapped_by_the_perfect_sheet": {"about": "In the same cells and methods, the sheet with no defect was searched for a pair of holes or of electrons that traps itself, from joined atoms and broken bonds, and in HSE06 for a single carrier, from a few distortions. A positive depth means that they are lower trapped than in the band, and a negative one that the state is metastable. No barrier to trapping was calculated, and none of this was checked against a measurement.", "states": [{"carriers": "two electrons", "structure_in_HSE06": "One Ga lies 0.44 Å inwards and 0.91 Å sideways from a site of Ga, with 2 Ga at 2.42 and 2.65 Å and 2 Se at 2.49 Å. From it, that site's other neighbours are 1 Se at 3.48 Å. One Ga lies 0.45 Å inwards and 0.92 Å sideways from a site of Ga, with 2 Ga at 2.42 and 2.65 Å and 2 Se at 2.48 and 2.50 Å. From it, that site's other neighbours are 1 Se at 3.50 Å. Those two sites are 4.51 Å apart.", "transition": "(0/-2)", "below_the_conduction_band_eV": {"HSE06": -0.55, "screened hybrid": -0.11, "r²SCAN+rVV10": -0.57}}, {"carriers": "a hole", "structure_in_HSE06": "No bond is made or broken. The largest moment is 0.08 μB, on Se.", "transition": "(+1/0)", "above_the_valence_band_eV": {"HSE06": -0.27, "screened hybrid": 0.17}}, {"carriers": "two holes", "structure_in_HSE06": "Of the host's atoms, these have drawn apart: Ga–Ga from 2.46 to 4.26 Å.", "transition": "(+2/0)", "above_the_valence_band_eV": {"HSE06": -0.57, "screened hybrid": -0.21, "r²SCAN+rVV10": -0.91}}]}, "formation_energy_eV_per_formula_unit": {"HSE06": -1.42, "r²SCAN+rVV10": -1.26, "rev-vdW-DF2": -1.06}}, "formation_energy_when_neutral_eV": {"from hcp Zn, solid Ga (Cmce) and solid Se (P3_121)": {"HSE06": 3.32, "r²SCAN+rVV10": 3.35, "rev-vdW-DF2": 2.85}, "on the two limits": "They are lower bounds, since a guest's own compounds with the host's elements may form first, which can raise them by several eV.", "Ga-rich, with Zn from hcp Zn": {"HSE06": 1.9, "r²SCAN+rVV10": 2.09, "rev-vdW-DF2": 1.8}, "Se-rich, with Zn from hcp Zn": {"HSE06": 1.9, "r²SCAN+rVV10": 2.09, "rev-vdW-DF2": 1.8}}, "energy_to_part_it_into_its_two_neutral_defects_eV": {"HSE06": 0.66, "r²SCAN+rVV10": 0.53, "rev-vdW-DF2": 0.48}, "charge_with_the_Fermi_level_at_mid_gap": {"HSE06": "-1", "screened hybrid": "-1", "r²SCAN+rVV10": "-1", "rev-vdW-DF2": "0 or -1"}, "charges_stable_within_the_gap": {"HSE06": [1, 0, -1], "screened hybrid": [1, 0, -1]}, "charge_transition_levels": [{"transition": "(+1/0)", "from_the_vacuum_eV": {"HSE06": -5.33, "screened hybrid": -5.45, "r²SCAN+rVV10": -5.51, "rev-vdW-DF2": -5.54, "r²SCAN+rVV10 with spin–orbit coupling": -5.51}, "above_the_valence_band_eV": {"HSE06": 0.98, "screened hybrid": 1.35, "r²SCAN+rVV10": 0.57, "rev-vdW-DF2": 0.47, "r²SCAN+rVV10 with spin–orbit coupling": 0.54}, "below_the_conduction_band_eV": {"HSE06": 1.87, "screened hybrid": 2.39, "r²SCAN+rVV10": 2.02, "rev-vdW-DF2": 1.39, "r²SCAN+rVV10 with spin–orbit coupling": 2.02}}, {"transition": "(0/-1)", "from_the_vacuum_eV": {"HSE06": -5.06, "screened hybrid": -5.09, "r²SCAN+rVV10": -5.1, "rev-vdW-DF2": -5.16, "r²SCAN+rVV10 with spin–orbit coupling": -5.09}, "above_the_valence_band_eV": {"HSE06": 1.25, "screened hybrid": 1.71, "r²SCAN+rVV10": 0.98, "rev-vdW-DF2": 0.86, "r²SCAN+rVV10 with spin–orbit coupling": 0.96}, "below_the_conduction_band_eV": {"HSE06": 1.59, "screened hybrid": 2.03, "r²SCAN+rVV10": 1.61, "rev-vdW-DF2": 1.0, "r²SCAN+rVV10 with spin–orbit coupling": 1.6}}, {"transition": "(-1/-2)", "from_the_vacuum_eV": {"HSE06": -2.8, "screened hybrid": -2.88, "r²SCAN+rVV10": -2.87, "rev-vdW-DF2": -3.09, "r²SCAN+rVV10 with spin–orbit coupling": -2.87}, "above_the_valence_band_eV": {"HSE06": 3.51, "screened hybrid": 3.91, "r²SCAN+rVV10": 3.21, "rev-vdW-DF2": 2.93, "r²SCAN+rVV10 with spin–orbit coupling": 3.19}, "below_the_conduction_band_eV": {"HSE06": -0.66, "screened hybrid": -0.18, "r²SCAN+rVV10": -0.62, "rev-vdW-DF2": -1.07, "r²SCAN+rVV10 with spin–orbit coupling": -0.62}, "notes_on_the_results": {"caution": ["In HSE06 and the screened hybrid the perfect sheet's own level for trapped electrons is deeper than this one or within 0.2 eV of it, so in this step the defect holds them little better, if at all."]}}], "agreement_of_the_methods": "HSE06, r²SCAN+rVV10 and rev-vdW-DF2 agree on the sign of the formation energy from the elements, and span 0.50 eV, or 15% of the largest. HSE06, screened hybrid, r²SCAN+rVV10 and rev-vdW-DF2 agree on its charge at mid-gap, though a level lies close to there. From the vacuum, the 4 functionals' (+1/0) levels span 0.21 eV, or 7% of HSE06's gap. From the vacuum, the 4 functionals' (0/-1) levels span 0.10 eV, or 4% of HSE06's gap. From the vacuum, the 4 functionals' (-1/-2) levels span 0.29 eV, or 10% of HSE06's gap.", "states": [{"charge": 1, "method": "HSE06", "net_spin_μB": 0, "structure": "One Zn lies 0.41 Å sideways from a site of Ga, with 1 Ga at 2.41 Å and 2 Se at 2.43 Å. A site of Se is empty, and around it Ga–Ga is 4.57 Å, against 3.78 Å in the perfect sheet. The two sites are 2.46 Å apart.", "Bader_charges_e": ["Zn +0.52"], "one_electron_levels_in_the_gap_eV": {"HSE06": ["1.81: empty, 68% on Ga, 26% on Se, 5% on Zn", "2.51: empty, 71% on Ga, 29% on Se"], "r²SCAN+rVV10 with spin–orbit coupling": ["1.30 (×2): empty", "2.07 (×2): empty"]}, "charge_correction_eV": 0.72, "nearest_atoms": ["Zn 0.00 -1.29 1.19", "Ga 0.00 -0.91 -1.19", "Se 1.94 -1.99 2.48", "Se -1.94 -1.98 2.47", "Ga -2.29 2.59 0.99", "Ga 2.28 2.59 0.99", "Ga 1.91 -4.15 1.27", "Ga -1.91 -4.15 1.27", "Se -1.88 4.53 2.34", "Se 1.88 4.53 2.35", "Ga 3.74 -0.94 1.22", "Ga -3.75 -0.94 1.21", "Se 3.76 1.29 2.36", "Se -3.77 1.29 2.35"]}, {"charge": 0, "method": "HSE06", "net_spin_μB": 1, "structure": "One Zn lies 0.06 Å inwards and 0.27 Å sideways from a site of Ga, with 1 Ga at 2.42 Å and 2 Se at 2.44 Å. A site of Se is empty, and around it Ga–Ga is 3.45 Å, against 3.78 Å in the perfect sheet. The two sites are 2.46 Å apart.", "largest_moments_μB": ["Ga 0.24", "Ga 0.24", "Ga 0.06", "Ga 0.06"], "Bader_charges_e": ["Zn +0.51"], "one_electron_levels_in_the_gap_eV": {"HSE06": ["0.03: up, filled, 64% on Se, 34% on Ga", "0.64: up, filled, 62% on Ga, 34% on Se", "2.50: up, empty, 65% on Ga, 34% on Se", "0.03 (×2): down, filled, 64% on Se, 34% on Ga", "1.55: down, empty, 66% on Ga, 29% on Se, 5% on Zn"], "r²SCAN+rVV10 with spin–orbit coupling": ["0.03 (×3): filled", "0.43: filled", "1.02: empty", "2.12: empty", "2.40: empty"]}, "nearest_atoms": ["Zn 0.00 -1.23 1.13", "Ga 0.00 -0.92 -1.27", "Se 1.90 -2.05 2.43", "Se -1.90 -2.05 2.43", "Ga -1.73 2.35 1.06", "Ga 1.73 2.35 1.06", "Ga 1.89 -4.20 1.24", "Ga -1.89 -4.20 1.24", "Se 3.60 1.24 2.28", "Se -3.60 1.24 2.28", "Ga 3.71 -0.98 1.20", "Ga -3.71 -0.98 1.20", "Se -1.84 4.46 2.31", "Se 1.84 4.46 2.31"]}, {"charge": -1, "method": "HSE06", "net_spin_μB": 0, "structure": "One Zn lies 0.08 Å inwards and 0.21 Å sideways from a site of Ga, with 1 Ga at 2.42 Å and 2 Se at 2.45 Å. A site of Se is empty, and around it Ga–Ga is 2.72 Å, against 3.78 Å in the perfect sheet. The two sites are 2.46 Å apart. Of the host's atoms, these have drawn together: Ga–Ga from 3.78 to 2.72 Å.", "Bader_charges_e": ["Zn +0.51"], "one_electron_levels_in_the_gap_eV": {"HSE06": ["0.11 (×2): filled, 64% on Se, 34% on Ga", "0.57: filled, 56% on Ga, 41% on Se"], "r²SCAN+rVV10 with spin–orbit coupling": ["0.11 (×4): filled", "0.50 (×2): filled", "2.51 (×4): empty"]}, "charge_correction_eV": 0.73, "nearest_atoms": ["Zn 0.00 -1.20 1.11", "Ga -1.36 2.21 1.16", "Ga 1.36 2.21 1.16", "Ga 0.00 -0.88 -1.30", "Se 1.88 -2.08 2.41", "Se -1.88 -2.08 2.42", "Se -3.49 1.22 2.27", "Se 3.49 1.22 2.27", "Ga -1.88 -4.22 1.24", "Ga 1.88 -4.22 1.24", "Ga 3.69 -0.99 1.21", "Ga -3.68 -0.99 1.21", "Se -1.82 4.42 2.30", "Se 1.82 4.42 2.30"]}, {"charge": -2, "method": "HSE06", "net_spin_μB": 1, "structure": "One Zn lies 0.25 Å sideways from a site of Ga, with 2 Ga at 2.46 and 2.78 Å and 2 Se at 2.49 and 2.56 Å. A site of Se is empty, and around it Ga–Ga is 2.72 Å, against 3.78 Å in the perfect sheet. The two sites are 2.46 Å apart. Of the host's atoms, these have drawn together: Ga–Ga from 3.78 to 2.72 Å.", "largest_moments_μB": ["Ga 0.19", "Ga 0.17", "Zn 0.09", "Se 0.08", "Ga 0.08"], "Bader_charges_e": ["Zn +0.48"], "one_electron_levels_in_the_gap_eV": {"HSE06": ["0.17: up, filled, 64% on Se, 35% on Ga", "0.32: up, filled, 62% on Se, 33% on Ga, 6% on Zn", "0.61: up, filled, 51% on Ga, 44% on Se, 5% on Zn", "1.94: up, filled, 56% on Ga, 35% on Se, 9% on Zn", "0.20: down, filled, 64% on Se, 35% on Ga", "0.35: down, filled, 61% on Se, 33% on Ga, 6% on Zn", "0.76: down, filled, 54% on Ga, 40% on Se, 6% on Zn", "2.68: down, empty, 57% on Ga, 35% on Se, 8% on Zn"], "r²SCAN+rVV10 with spin–orbit coupling": ["0.19 (×2): filled", "0.35 (×2): filled", "0.58: filled", "0.67: filled", "1.79: filled", "2.29: empty"]}, "charge_correction_eV": 2.92, "nearest_atoms": ["Zn 0.09 -1.00 1.21", "Ga 1.07 1.60 1.21", "Ga -1.60 2.10 1.11", "Se -1.89 -2.16 2.35", "Ga -0.08 -1.04 -1.24", "Se 1.84 -2.27 2.45", "Se 1.67 4.06 2.29", "Se -3.66 1.05 2.26", "Ga 3.67 -1.16 1.28", "Ga -1.93 -4.33 1.24", "Se 3.58 0.99 2.37", "Ga -3.75 -1.14 1.17", "Ga 1.81 -4.37 1.25", "Se -1.99 4.28 2.32"]}], "run_times": ["r²SCAN+rVV10 single point in our DFT code (48 atoms): 17 s on 4 vCPUs (AMD EPYC).", "r²SCAN+rVV10 rough relaxations of the search, up to eight in turn, in our DFT code, 15 runs (47 atoms): 57 to 1,399 s each on 4 vCPUs (AMD EPYC 9755).", "relaxations with a learned potential, and not DFT (47 atoms): 6 s on one shared H100.", "r²SCAN+rVV10 single point in our DFT code, 6 runs (143 to 144 atoms): 64 to 334 s each on 16 vCPUs (AMD EPYC, AMD EPYC 9755, Intel Xeon Platinum 8488C).", "r²SCAN+rVV10 relaxation in our DFT code, 7 runs (143 atoms): 153 to 667 s each on 16 vCPUs (AMD EPYC 9755).", "HSE06 single point in our DFT code (144 atoms): 14 s on one H200.", "HSE06 relaxation in our DFT code, 10 runs (143 atoms): 15 to 38 s each on one H100.", "HSE06 search for a lower electronic state in our DFT code, 4 runs (143 atoms): 43 to 51 s each on one H100.", "r²SCAN+rVV10 search for a lower electronic state in our DFT code, 4 runs (143 atoms): 353 to 726 s each on 16 vCPUs (AMD EPYC 9755).", "screened hybrid single point in our DFT code (144 atoms): 48 s on one H200.", "screened hybrid single point with a search for a lower electronic state in our DFT code, 4 runs (143 atoms): 60 to 156 s each on one H100.", "rev-vdW-DF2 single point in our DFT code (144 atoms): 47 s on 16 vCPUs (AMD EPYC).", "rev-vdW-DF2 relaxation with a search for a lower electronic state in our DFT code, 4 runs (143 atoms): 199 to 873 s each on 16 vCPUs (AMD EPYC 9755).", "r²SCAN+rVV10 spin–orbit single point in our DFT code (144 atoms): 16 s on one H200.", "r²SCAN+rVV10 spin–orbit single point with a search for a lower electronic state in our DFT code, 4 runs (143 atoms): 17 to 48 s each on one H100."]}